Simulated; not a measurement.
{"formula": "Nd2Ti2O7", "space_group": "P2_1", "property": "refractive index and optical absorption", "method": {"name": "r²SCAN by independent particles, moved to HSE06's gap, without excitons, local fields, phonons or spin–orbit coupling", "program": "our DFT code", "known_error": "We have no test with 4f electrons held in the core, and in our tests on 54 other crystals with direct gaps over 1.2 eV, it missed the refractive index measured below the gap by 3% on average."}, "notes": ["The 4f electrons of Nd are held in the core, so every transition from or to them is missing, and the real crystal can absorb light below these onsets.", "The onsets share the error of HSE06's gap. In our tests on 35 oxides of early transition metals to which it gave over 4 eV, HSE06's gap was always wider than the measured one, mostly an edge of absorption, by 1.0 eV on average.", "The remaining notes are on the crystal's structure and ground state.", "Nd is calculated as trivalent, with its 4f electrons held in the core, so their moment and levels are left out. Its PAW file is pslibrary's, regenerated with an added f projector that was set by agreement with VASP.", "The gap in r²SCAN is usually too narrow, but the 4f levels that are left out, above all Pr's and Tb's, can really lie inside a wide gap, and make the real one narrower still."], "structure": {"cell": {"a": 7.671, "b": 5.488, "c": 13.108, "beta": 98.49}, "sites": [["Nd", "2a", 0.1453, 0, 0.0718], ["Nd", "2a", 0.2293, 0.5975, 0.4106], ["Nd", "2a", 0.2815, 0.1091, 0.6211], ["Nd", "2a", 0.3509, 0.5688, 0.8826], ["Ti", "2a", 0.0315, 0.5936, 0.6197], ["Ti", "2a", 0.0728, 0.0679, 0.8204], ["Ti", "2a", 0.4144, 0.5601, 0.1743], ["Ti", "2a", 0.4719, 0.0953, 0.3777], ["O", "2a", 0.0224, 0.9109, 0.6831], ["O", "2a", 0.0431, 0.3355, 0.5196], ["O", "2a", 0.0781, 0.8008, 0.9058], ["O", "2a", 0.1164, 0.3984, 0.7276], ["O", "2a", 0.1301, 0.2849, 0.9286], ["O", "2a", 0.174, 0.6607, 0.195], ["O", "2a", 0.2228, 0.0422, 0.3908], ["O", "2a", 0.2729, 0.6843, 0.5921], ["O", "2a", 0.3272, 0.0033, 0.8062], ["O", "2a", 0.3734, 0.2776, 0.1116], ["O", "2a", 0.4094, 0.7684, 0.0587], ["O", "2a", 0.4326, 0.4148, 0.3186], ["O", "2a", 0.4673, 0.3363, 0.5214], ["O", "2a", 0.4972, 0.4025, 0.7305]], "relaxed_in": "r²SCAN", "starting_structure": "a measured one from the Crystallography Open Database"}, "values": {"refractive_index_at_long_wavelengths": 2.17, "electronic_permittivity": 4.69, "refractive_index_at_589_nm": 2.22, "refractive_index_at_589_nm_by_polarisation": {"at 3° from c": 2.19, "nearly perpendicular to the bc plane": 2.23, "along b": 2.26}, "birefringence_at_long_wavelengths": 0.063, "birefringence_at_589_nm": 0.068, "abbe_number": 28, "onset_of_direct_absorption_at_1_per_μm_eV": 4.66, "onset_above_band_gap_eV": 0.11, "onset_of_direct_absorption_at_10_per_μm_eV": 5.08, "direct_absorption_at_589_nm_per_μm": 0, "efficiency_of_an_ideal_solar_cell_0.5_μm_thick_by_direct_absorption_percent": 0.0}, "ground_state": {"method": "r²SCAN", "program": "our DFT code", "energy_above_hull_meV_per_atom": 0, "magnetic_order_without_4f_moments": "none"}, "notes_on_the_results": {"notes": ["Every transition is moved up by 1.17 eV, which makes the least direct gap 4.55 eV, as in HSE06. That is also its band gap.", "The transition across r²SCAN's least direct gap, at Γ, is weak: its Kane energy 2|p|²/m is 0.01 eV, as a mean over polarisations. The first transition at that point whose mean Kane energy is 1 eV or more lies 0.90 eV higher.", "Some polarisation reaches 1 per μm at 4.63 eV, and at 4.83 eV all of them do, a spread of 0.20 eV. The first polarisation lies along b and the last perpendicular to the ab plane, 90° apart.", "Up to 12 eV, the mean ε₂, smoothed by 0.1 eV, has peaks of 6.7 at 6.2 eV and 6.2 at 9.7 eV."]}, "run_times": {"this_property": ["Our DFT code, HSE06 single point with band energies (44 atoms, 12 k-points, bands at 6 k-points): 9.4 min on 16 vCPUs (AMD EPYC).", "Our DFT code, r²SCAN single point with independent-particle optics, 2 runs (44 atoms, 36 k-points): 55 s (1 k-point for the optics, 146 empty bands) and 16 min (202 empty bands, k·p interpolation between the k-points) on 16 vCPUs (AMD EPYC).", "Together these used 7.0 vCPU-hours."]}}